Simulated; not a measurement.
{"formula": "Fe2UI8", "space_group": "C2/m", "property": "a calculation that gave no result", "of": {"calculation": "a fit to the energies of spin orders", "settings": {"transition": "Néel"}}, "method": {"name": "a fit to the energies of spin orders, for the crystal as relaxed in r²SCAN+U+rVV10 (U = 2.5 eV on Fe)", "program": "The DFT code for the ground state"}, "notes": ["The remaining notes are on the crystal's structure and ground state.", "A partly filled 5f shell has several states in r²SCAN, and a calculation can end in one that is up to 0.1 eV per atom above the lowest, with another gap and another ranking of the magnetic orders.", "The ground state's moments on uranium are the spins alone, without the orbital moments that spin–orbit coupling brings. The real moments on uranium, and their order, may be quite different, or they may vanish.", "r²SCAN puts the filled 5f levels of uranium too high and the empty ones too low, so the real gap may be much wider than r²SCAN's, as it was by 1.5 to 2 eV in our tests of three dioxides.", "r²SCAN+U+rVV10 can choose the wrong magnetic order, or give one to a crystal that really has none."], "caution": "The crystal's structure or ground state is in some doubt; see the notes after the results.", "structure": {"cell": {"a": 14.768, "b": 8.637, "c": 6.941, "beta": 89.97}, "sites": [["Fe", "4i", 0.1761, 0, 0.6258], ["U", "2a", 0, 0, 0], ["I", "4i", 0.1746, 0, 0.2401], ["I", "4i", 0.3391, 0, 0.7405], ["I", "8j", 0.0809, 0.247, 0.7488]], "relaxed_in": "r²SCAN+U+rVV10 (U = 2.5 eV on Fe)", "starting_structure": "a calculated one from the Alexandria database"}, "ground_state": {"method": "r²SCAN+U+rVV10", "program": "dft", "energy_above_hull_meV_per_atom": 60, "magnetic_order": "antiferromagnetic"}, "notes_on_the_results": {"notes": ["The calculation in r²SCAN+U+rVV10 (U = 2.5 eV on Fe) gave no ordering temperature. The couplings were to be fitted to the energies of collinear orders. 15 runs were made, in cells of up to 22 atoms, of which 8 are left out, for moments that changed their sizes or directions. The k-meshes have 24 to 48 points. That leaves too few to fix the couplings, so there are no values. Spins that turn over or change size with their order don't follow a Heisenberg model.", "The remaining notes are on the crystal's structure and ground state.", "The crystal's relaxation moved far from the starting structure.", "The ground state's band edges weren't searched for again with spin–orbit coupling, so its gap with that may be too wide."]}, "run_times": {"this_calculation": ["r²SCAN+U+rVV10 single point, 15 runs (spin-polarised): from 65 s (11 atoms, 48 k-points) to 17 min (22 atoms, 24 k-points) on 16 vCPUs (AMD EPYC), summing to 60 min."]}}